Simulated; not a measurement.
{"formula": "MnRuIr4", "space_group": "Pmmm", "property": "altermagnetism and spin splitting", "method": {"name": "r²SCAN", "program": "dft", "known_error": "Its classing of a given order agreed with a second analysis for all 137 antiferromagnets in our tests, so it is as sure as the calculated order and structure."}, "notes": ["In the calculated order, spins are opposed in all of the Mn–Mn pairs at 2.71 Å and in none at 3.80 Å. The real crystal's pattern can be another.", "The values leave out spin–orbit coupling.", "The remaining notes are on the crystal's structure and ground state.", "r²SCAN can give a metal moments that are too large, or that the real one lacks, and can choose the wrong order."], "structure": {"cell": {"a": 2.707, "b": 3.799, "c": 8.108}, "sites": [["Mn", "1a", 0, 0, 0], ["Ru", "1h", 0.5, 0.5, 0.5], ["Ir", "2q", 0, 0, 0.3346], ["Ir", "2t", 0.5, 0.5, 0.1638]], "relaxed_in": "r²SCAN", "starting_structure": "a calculated one from the Alexandria database"}, "values": {"is_altermagnet": false, "largest_spin_moment_within_a_sphere_μB": 3.39}, "ground_state": {"method": "r²SCAN", "program": "dft", "energy_above_hull_meV_per_atom": 52, "magnetic_order": "antiferromagnetic"}, "notes_on_the_results": {"notes": ["It isn't an altermagnet, since a translation takes one spin's atoms to the other's, which makes the two spins' bands the same at every k-point. None of the orders that were searched is one."]}}